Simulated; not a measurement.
{"formula": "K3Ce2ZrSe6", "space_group": "C2/m", "property": "orbital make-up of the electronic states", "method": {"name": "r²SCAN+rVV10, with Löwdin's projections of the states", "program": "our DFT code", "known_error": "In our tests on 61 crystals, our DFT code and VASP agreed within 0.05 eV on a centre and 1 point on a share nine times in ten, but another choice of orbitals often changes a share by 10 to 60% of itself, and typically moves a centre by 0.1 eV, or by 0.3 for an early metal's d and 0.7 for a metal's p."}, "notes": ["Our DFT code projects the states on free atoms' orbitals, made orthogonal by Löwdin's method, and our own script averages over energy, so counts and shares are approximate.", "A shell's centre is the mean energy of the middle 80% of its filled states, over all its element's atoms, and its marks are the means around their 10% and 90% points. Its count includes its share of the bonds, so a formally empty shell has one too.", "Energies are from the valence-band top, and states are counted down to −12 eV, or −17 for K 3p, Ce 5d, Zr 4d and Se 4p. A shell may have gaps between its marks, so its centre is a mean and needn't be a level. Weight in a distant band can pull a mark far out, and the centre too.", "The shares of the highest filled and the lowest empty state are means over any states that are degenerate with them. Those within 0.3 eV can differ, since a flatter band nearby can outweigh that state.", "The rest of the states lies in shells that aren't named, such as most elements' outer s, or in no orbital, as between the atoms. Most metals' empty p shells aren't projected on, so their neighbours' counts and shares take in part of that weight.", "The d shell of Ce is wide enough to take in part of the neighbours' states, so its weight in the filled states can be too high.", "These states are calculated without spin–orbit coupling, which would split Ce 4f and Se 4p.", "The remaining notes are on the crystal's structure and ground state.", "r²SCAN leaves the 4f electron of trivalent Ce at the Fermi level, which can make an insulator a metal. A partly filled 4f shell has several states in r²SCAN, and a calculation can end in one that is up to 0.1 eV per atom above the lowest.", "Beside the open 4f shell of trivalent Ce, Eu or Yb, the gap in r²SCAN+rVV10 usually opens at the 4f levels, and was 4 to 8 times too narrow in our tests on five oxides.", "r²SCAN+rVV10 can choose the wrong magnetic order, or give one to a crystal that really has none."], "structure": {"cell": {"a": 7.378, "b": 12.601, "c": 7.943, "beta": 107.51}, "sites": [["K", "2a", 0, 0, 0], ["K", "4g", 0, 0.3304, 0], ["Ce", "4h", 0, 0.1707, 0.5], ["Zr", "2d", 0, 0.5, 0.5], ["Se", "4i", 0.2584, 0, 0.706], ["Se", "8j", 0.2304, 0.343, 0.7123]], "relaxed_in": "r²SCAN+rVV10", "starting_structure": "a calculated one from the Alexandria database"}, "values": {"filled_shells": {"K 3p": {"electrons_per_atom": 6.0, "centre_eV": -15.03, "lower_mark_eV": -15.2, "upper_mark_eV": -14.8}, "Ce 5d": {"electrons_per_atom": 1.8, "centre_eV": null, "lower_mark_eV": null, "upper_mark_eV": -2.6}, "Ce 4f": {"electrons_per_atom": 1.3, "centre_eV": -0.56, "lower_mark_eV": -2.6, "upper_mark_eV": -0.3}, "Zr 4d": {"electrons_per_atom": 2.7, "centre_eV": null, "lower_mark_eV": null, "upper_mark_eV": 0.0}, "Se 4p": {"electrons_per_atom": 4.8, "centre_eV": -3.41, "lower_mark_eV": -4.5, "upper_mark_eV": -2.5}}, "shares_within_0.3_eV_of_the_valence_band_top_percent": {"Zr 4d": 59, "Ce 4f": 12, "Ce 5d": 12, "Se 4p": 11, "the rest": 6}, "shares_within_0.3_eV_of_the_conduction_band_bottom_percent": {"Zr 4d": 40, "Ce 5d": 26, "Ce 4f": 14, "Se 4p": 8, "the rest": 11}, "shares_of_the_highest_filled_state_percent": {"Zr 4d": 59, "Ce 4f": 18, "Se 4p": 11, "Ce 5d": 7, "the rest": 4}, "shares_of_the_lowest_empty_state_percent": {"Zr 4d": 41, "Ce 5d": 35, "Se 4p": 8, "Ce 4f": 2, "the rest": 14}}, "ground_state": {"method": "r²SCAN+rVV10", "program": "our DFT code", "energy_above_hull_meV_per_atom": 36, "magnetic_order": "antiferromagnetic"}, "notes_on_the_results": {"notes": ["Part of Ce 5d lies far down, among the s bands, which pull its lower mark down to −12.3 eV, and can pull its centre too, which comes out at −4.43 eV, so neither is given as a value.", "Part of Zr 4d lies far down, among the s bands, which pull its lower mark down to −7.8 eV, and can pull its centre too, which comes out at −3.23 eV, so neither is given as a value.", "The highest energy at which K 3p holds most of the states is −14.88 eV, and the next band begins 0.85 eV above that."]}, "run_times": {"this_property": ["Our DFT code, r²SCAN+rVV10 single point with density of states (24 atoms, 36 k-points, 288-point k-mesh for the density of states, spin-polarised): 1.8 min on 16 vCPUs (AMD EPYC)."]}}